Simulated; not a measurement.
{"formula": "CoFeCrO4", "space_group": "P4_122", "property": "a calculation that gave no result", "of": {"calculation": "magnetocrystalline anisotropy", "settings": {"functional": "r2SCAN", "self-consistent": false}}, "method": {"name": "magnetocrystalline anisotropy, for the crystal as relaxed in r²SCAN+U (U = 2.3 eV on Co, 2.5 eV on Fe and 1 eV on Cr)", "program": "dft"}, "notes": ["The remaining notes are on the crystal's structure and ground state.", "A non-collinear magnetic order, of which none was calculated, may be lower.", "In our tests on oxides, the gap in r²SCAN with a U missed measured ones by 0.5 eV on average, and was about as often too wide as too narrow.", "r²SCAN+U can choose the wrong magnetic order, or give one to a crystal that really has none."], "caution": "The crystal's structure or ground state is in some doubt; see the notes after the results.", "structure": {"cell": {"a": 5.943, "c": 8.392}, "sites": [["Co", "4c", 0.2512, 0.2512, 0.375], ["Fe", "4a", 0, 0.2516, 0], ["Cr", "4b", 0.5, 0.2514, 0], ["O", "8d", 0.0224, 0.2533, 0.7585], ["O", "8d", 0.2533, 0.4787, 0.9874]], "relaxed_in": "r²SCAN+U (U = 2.3 eV on Co, 2.5 eV on Fe and 1 eV on Cr)", "starting_structure": "a calculated one from the Open Quantum Materials Database"}, "ground_state": {"method": "r²SCAN+U", "program": "dft", "energy_above_hull_meV_per_atom": 8, "magnetic_order": "ferrimagnetic"}, "notes_on_the_results": {"notes": ["The anisotropy is not settled, since the spins' response to spin–orbit coupling comes out unstable. An unstable response may be the method's fault, or the calculated collinear order may be no minimum.", "The remaining notes are on the crystal's structure and ground state.", "In rougher runs, whose k-points may differ, another magnetic order lies only 0.6 meV per Co or Fe or Cr atom above the one that is given, and has a gap in r²SCAN+U that is about 0.3 eV narrower.", "In its magnetic order, a distortion shifts atoms by up to 0.01 Å, which is averaged out in the structure that is given."]}, "run_times": {"this_calculation": ["r²SCAN single point with force-theorem magnetic anisotropy, stopped by an error, 3 runs (28 atoms, 32 k-points, spin-polarised): 83 s to 2.1 min each on 16 vCPUs (AMD EPYC), summing to 5.0 min."]}}